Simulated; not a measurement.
{"formula": "LaY2Ni4In2", "space_group": "C2/m", "property": "electric field gradients and quadrupole couplings", "method": {"name": "r²SCAN", "program": "our DFT code", "known_error": "In our tests on 74 crystals, 83 quadrupole couplings of various elements lay typically 10% from the measured ones, and within 25% four times in five, though small ones can be far off."}, "notes": ["The gradients are for atoms at rest. Vzz is the tensor's principal value of largest size. A coupling is the size of eQVzz/h, for the isotope's tabulated quadrupole moment Q (Stone, IAEA, INDC(NDS)-0833, 2021). A site's number counts its element's sites in the structure's order.", "Spin–orbit coupling is left out, which can move the gradients at and beside In. In our tests it moved some heavy elements' by next to nothing, and Bi's in Bi₂Se₃ by over half."], "caution": "Some of these results are doubtful; see the notes after them.", "structure": {"cell": {"a": 9.919, "b": 4.334, "c": 8.429, "beta": 95.26}, "sites": [["La", "2a", 0, 0, 0], ["Y", "4i", 0.3703, 0, 0.6143], ["Ni", "4i", 0.0769, 0, 0.6174], ["Ni", "4i", 0.2627, 0, 0.9185], ["In", "4i", 0.3221, 0, 0.2281]], "relaxed_in": "r²SCAN", "starting_structure": "a calculated one from the Open Quantum Materials Database"}, "values": {"sites": {"La": {"Vzz_1e21_V_per_m2": -3.12, "asymmetry": 0.49, "isotope": "139La", "quadrupole_coupling_size_MHz": 15.5, "highest_NQR_line_MHz": 3.25}, "Y": {"Vzz_1e21_V_per_m2": 3.54, "asymmetry": 0.41}, "Ni1": {"Vzz_1e21_V_per_m2": 4.84, "asymmetry": 0.13, "isotope": "61Ni", "quadrupole_coupling_size_MHz": 19.0, "highest_NQR_line_MHz": 9.51}, "Ni2": {"Vzz_1e21_V_per_m2": 6.71, "asymmetry": 0.18, "isotope": "61Ni", "quadrupole_coupling_size_MHz": 26.3, "highest_NQR_line_MHz": 13.2}, "In": {"Vzz_1e21_V_per_m2": 15.4, "asymmetry": 0.11, "Vzz_axis": "at 86° to its shortest bond (to Ni)", "isotope": "115In", "quadrupole_coupling_size_MHz": 287, "highest_NQR_line_MHz": 47.7}}}, "ground_state": {"method": "r²SCAN", "program": "our DFT code", "energy_above_hull_meV_per_atom": 66, "magnetic_order": "none"}, "notes_on_the_results": {"notes": ["By Löwdin's projections, In's p orbital along the axis of Vzz holds 0.84 electrons, and the two across it 0.93 each on average. These counts move charge from anions to cations, so they compare only between sites with like neighbours, and to about 0.03 electron. In our tests an imbalance of under 0.2 electron followed the gradient poorly.", "The gradient at Ni1 and Ni2 is less sure than the known error says. In our repeats of gradients over 0.3 × 10²¹ V/m² that passed our other checks, our DFT code's and VASP's sizes differed by over a quarter at 17 of 48 sites of Ni and 12 of 44 of Ir, against 4% of all others.", "At La, Y, Ni1 and Ni2, a coarser mesh of k-points may change the gradient by up to a quarter, or by 0.04 × 10²¹ V/m² where it is small."]}, "run_times": {"this_property": ["Our DFT code, r²SCAN single point with electric field gradients, 2 runs (9 atoms): 27 s (1,080 k-points) and 59 s (2,430 k-points) on 16 vCPUs (AMD EPYC).", "Our DFT code, r²SCAN single point (9 atoms, 480 k-points): 23 s on 16 vCPUs (AMD EPYC).", "Together these used 29 vCPU-minutes."]}}